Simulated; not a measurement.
{"formula": "Mn6CoRu", "space_group": "Cmmm", "property": "magnetic ground state among collinear orders", "method": {"name": "r²SCAN", "program": "dft", "known_error": "On metals of V to Ni other than oxides and halides in our tests, it told rightly whether a magnet has a net moment or is an antiferromagnet in 82 of 96, made strong magnets' net moments 14% too large on average, and gave moments to 13 of 22 that have no magnetic order. Its competing phases and elements may have used any of our builds. Put on one zero, their energies agreed within 0.13 meV per atom in nine of ten, but about one magnetic run in fifty ended in another state."}, "notes": ["The moments are spins alone, and a site's is that within a sphere whose radius is about 0.4 of its atom's shortest bond.", "A label such as Mn1 counts that element's sites, in the structure's order.", "Moments that are too large can reverse the polarisation's sign, as they do in iron.", "r²SCAN puts the magnetic metals Cr, Fe and Co too low in energy beside many of their compounds, so one that has been made can seem unstable, most of all where that element is among its competing phases.", "In our tests r²SCAN made most magnetic metals' net moments too large, a few by over half. A weak moment can be several times too large, and even a large one may not be real.", "r²SCAN's large moments on Mn made several metals' volumes over 5% too large in our tests."], "caution": "Some of these results are doubtful; see the notes after them.", "values": {"magnetic_order": "ferrimagnetic", "kind_of_order_is_decided_in_this_method": true, "net_moment_μB_per_formula_unit": 8.92, "magnetisation_T": 0.96, "site_moments_μB": {"Mn1": 3.59, "Mn2": 3.54, "Mn3": -3.64, "Co": 1.66, "Ru": 0.34}, "spin_polarisation_at_fermi_level_percent": -3, "list_of_orders": [{"order": "the ground state's order (spins opposed in none of the Co–Mn2 pairs at 2.54 Å, all of the Mn2–Mn3 pairs at 2.61 Å and all of the Mn1–Mn3 pairs at 2.61 Å)", "energy_meV_per_magnetic_atom": -325}, {"order": "spins opposed in none of the Co–Mn2 pairs at 2.54 Å, none of the Mn2–Mn3 pairs at 2.61 Å and all of the Mn1–Mn3 pairs at 2.61 Å", "energy_meV_per_magnetic_atom": -193}, {"order": "spins opposed in half of the Co–Mn2 pairs at 2.54 Å, all of the Mn2–Mn3 pairs at 2.61 Å and half of the Mn1–Mn3 pairs at 2.61 Å", "energy_meV_per_magnetic_atom": -189}, {"order": "spins opposed in all of the Co–Mn2 pairs at 2.54 Å, all of the Mn2–Mn3 pairs at 2.61 Å and none of the Mn1–Mn3 pairs at 2.61 Å (1.3 μB on Co)", "energy_meV_per_magnetic_atom": -172}, {"order": "parallel spins", "energy_meV_per_magnetic_atom": 0}, {"order": "Co opposed to Mn (spins opposed in all of the Co–Mn2 pairs at 2.54 Å, none of the Mn2–Mn3 pairs at 2.61 Å and none of the Mn1–Mn3 pairs at 2.61 Å)", "energy_meV_per_magnetic_atom": 123}]}, "structure": {"cell": {"a": 6.682, "b": 8.035, "c": 4.012}, "sites": [["Mn", "4e", 0.25, 0.25, 0], ["Mn", "4h", 0.2329, 0, 0.5], ["Mn", "4j", 0, 0.2603, 0.5], ["Co", "2a", 0, 0, 0], ["Ru", "2b", 0.5, 0, 0]], "relaxed_in": "r²SCAN", "starting_structure": "a calculated one from the Alexandria database"}, "ground_state": {"method": "r²SCAN", "program": "dft", "energy_above_hull_meV_per_atom": 23}, "notes_on_the_results": {"notes": ["By their coarse meshes of k-points, the list's energies can be several meV off.", "The polarisation is averaged over about 0.1 eV, and is negative since it favours the minority spin.", "Spins are parallel out to 2.54 Å, and opposed in all of the Mn2–Mn3 pairs at 2.61 Å and in all of the Mn1–Mn3 pairs at 2.61 Å.", "This is the lowest state found from 43 collinear starts. The list's distances and energies, per Mn or Co atom, are from rougher runs with fewer k-points, on one structure close to the final one. With the two compared states relaxed and with the full k-points, this state lies 286 meV per Mn or Co atom below parallel spins. The list leaves out further states, from −166 up."]}}